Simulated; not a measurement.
{"material": "amorphous Al₅₃Y₂₄Hf₂₃ oxide", "nominal_atomic_percent": {"Al": 20.27, "Hf": 8.8, "O": 61.76, "Y": 9.18}, "how_its_cells_were_made": "The learned potential PET-MAD-S 1.6 cooled 6 melts of about 102 atoms (starting temperature 4000 to 4400 K) at 89 to 97 K/ps, with its pressure corrected to DFT's, to 45% of their starting temperature, and then to 300 K in a few ps. VASP, in r²SCAN+rVV10 without spin, then relaxed each glass's atoms and volume at 0 K. Springs kept the hot anions from pairing. So fast a quench leaves more disorder than a real glass has, and the composition may really crystallise or unmix.", "cell": "Number 2 of 6. One cell's values scatter about the glass's.", "atoms_in_the_cell": {"Al": 20, "Hf": 9, "O": 63, "Y": 10}, "structure": {"method": "A learned potential's quench, last relaxed in r²SCAN+rVV10 by our DFT code.", "cubic_cell_side_angstrom": 10.837, "positions_angstrom": {"Al": [[7.58, 3.07, 2.24], [10.31, 9.77, 2.91], [10.57, 3.99, 2.32], [0.13, 7.13, 2.57], [5.25, 0.91, 7.03], [0.6, 9.16, 10.67], [4.59, 9.19, 2.57], [7.16, 10.28, 1.7], [9.22, 7.29, 0.17], [3.06, 5.5, 6.7], [6.08, 1.2, 4.45], [5.14, 5.78, 4.42], [2.03, 0.3, 1.81], [8.67, 10.13, 9.85], [5.34, 4.48, 1.73], [6.01, 5.88, 7.15], [5.87, 8.63, 5.32], [4.57, 1.31, 2.14], [6.24, 7.48, 0.5], [9.22, 8.82, 5.16]], "Hf": [[3.33, 0.04, 5.0], [9.32, 1.5, 7.65], [2.44, 7.74, 4.14], [0.97, 5.95, 9.35], [7.58, 3.49, 5.71], [3.11, 6.17, 1.19], [8.06, 6.29, 3.24], [4.07, 7.48, 8.68], [2.2, 3.3, 0.01]], "O": [[4.36, 4.8, 3.2], [6.0, 8.94, 1.51], [1.02, 6.9, 5.36], [2.0, 4.15, 9.0], [5.99, 4.88, 5.7], [0.26, 1.04, 6.92], [9.89, 5.92, 10.21], [3.45, 10.57, 2.75], [9.95, 2.33, 9.28], [0.44, 3.08, 0.97], [2.2, 6.65, 7.71], [6.1, 0.21, 2.91], [9.48, 2.76, 5.88], [7.01, 4.73, 2.5], [2.81, 1.95, 1.75], [1.7, 6.25, 2.79], [7.83, 7.02, 1.2], [9.93, 5.64, 2.37], [3.21, 9.17, 8.21], [6.32, 7.07, 4.09], [4.83, 0.58, 0.53], [2.16, 9.37, 5.44], [3.83, 4.2, 0.7], [2.02, 10.05, 0.4], [5.44, 10.57, 5.66], [8.81, 10.15, 2.12], [6.21, 2.0, 6.09], [0.59, 3.72, 3.84], [7.51, 5.92, 8.01], [7.28, 2.43, 3.96], [4.45, 1.77, 3.96], [5.73, 7.91, 9.7], [5.27, 6.13, 1.0], [1.46, 5.28, 0.38], [10.58, 8.05, 1.02], [3.5, 1.1, 6.79], [5.44, 0.76, 8.71], [7.99, 3.05, 0.35], [9.43, 7.82, 3.66], [3.53, 7.86, 2.24], [0.91, 8.7, 3.11], [7.55, 8.97, 5.58], [4.42, 8.87, 4.32], [2.98, 7.06, 10.27], [3.69, 6.35, 5.25], [2.26, 4.06, 6.08], [9.95, 10.29, 4.6], [7.61, 0.22, 0.1], [5.69, 7.66, 6.87], [9.76, 8.2, 6.71], [0.62, 8.08, 9.29], [7.8, 3.02, 7.75], [8.61, 5.17, 4.87], [0.36, 0.43, 2.32], [10.59, 5.03, 7.85], [10.3, 10.47, 10.36], [4.46, 5.52, 7.85], [9.32, 2.72, 2.57], [8.39, 10.62, 8.19], [8.47, 8.42, 9.88], [5.79, 2.69, 1.67], [1.91, 1.38, 4.58], [2.43, 1.68, 9.62]], "Y": [[10.74, 5.07, 5.67], [9.79, 1.52, 0.65], [2.75, 3.31, 3.95], [7.83, 8.16, 7.76], [3.59, 10.73, 9.71], [8.84, 4.37, 9.16], [1.85, 2.37, 7.61], [6.28, 1.85, 10.36], [1.07, 8.48, 7.12], [10.61, 1.54, 4.43]]}}, "density": {"method": "The volume that VASP's r²SCAN+rVV10 gave after the learned potential's quench.", "known_error": "It was 4% from the measured density (root mean square) in 45 oxide glasses and dense films.", "g_per_cm3": 5.28}, "thermal_conductivity": {"method": "Calculated by the harmonic theory of Allen and Feldman, in r²SCAN+rVV10 without spin, by our plane-wave PAW DFT code. That relaxed the cell's atoms again at its volume, to 0.003 eV/Å, and found its force constants by perturbation theory, at 500 eV and Γ. They were interpolated to 4×4×4 wavevectors, with the long-ranged forces of the Born charges. A mode's diffusivity sums its couplings to the others by the heat flux, and we gave that sum's delta function a Gaussian's standard deviation of 1.2 meV, which is four spacings of the lower half of the modes. The modes have Bose–Einstein statistics, and the structure is frozen at every temperature. Anharmonicity, the long free paths of sound waves, any electrons' heat and a film's interfaces are left out.", "known_error": "It usually reads low, and it failed its check on films. For about 55 bulk oxide glasses at room temperature, it gave a median 0.8 of the measured value, and 0.65 to 1.1 for eight in ten. About a quarter of those were measured as diffusivities, which we multiplied by our own heat capacities. For 19 oxide and nitride films the median was 0.8 too, but that range was 0.5 to 1.6, and it predicted the changes between one laboratory's films no better than assuming none. In–Zn and In–Ga–Zn oxides read 0.45 to 0.75, and no oxide of Hf or Zr could be checked. Other temperatures are nearly unchecked, and the cold values can be much lower still, as Si₃N₄'s was at 100 K.", "at_300_k_w_per_m_k": 0.895, "along_x_y_and_z_at_300_k_w_per_m_k": [0.937, 0.869, 0.88], "by_temperature_w_per_m_k": {"100 K": 0.399, "150 K": 0.581, "200 K": 0.719, "250 K": 0.821, "300 K": 0.895, "400 K": 0.991, "500 K": 1.05, "600 K": 1.08}}, "dielectric_response": {"method": "Perturbation theory in r²SCAN+rVV10 by our DFT code, on a shifted 2×2×2 mesh, with the ions' part from the harmonic modes at Γ. One soft mode can dominate that part in a cell.", "known_error": "These weren't themselves checked against measurements. In 356 oxide cells both constants were a median 2% above those of a method in VASP, whose static constant erred by about 25% against measured oxides. That one was 1.6 to 1.8 times too high for five of nine films with much La or Zr, and only 0.4 to 0.6 of the four highest measured constants, those of Nb₂O₅, SrTa₂O₆, LaLuO₃ and a bismuth borate.", "electronic_dielectric_constant": 3.41, "static_dielectric_constant": 13.1, "mean_born_charges_e": {"Al": 2.82, "Hf": 4.54, "O": -2.13, "Y": 3.69}}, "run_times": ["r²SCAN+rVV10 relaxation, perturbation theory with a field and Allen–Feldman sums in our DFT code (102 atoms): 574 s on 16 vCPUs (AMD EPYC)."]}